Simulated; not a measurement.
{"formula": "Ca3AlN3", "space_group": "Cmce", "property": "band gap under pressure", "method": {"name": "r²SCAN, from cells of slightly less and more volume with the shape and atoms relaxed, at 0 K", "program": "dft", "known_error": "In our tests of r²SCAN on nine mostly stiff crystals without moments, the gap's dE/d ln V was on average 1.0 eV from the measured one and its dE/dP 7 meV per GPa, though a soft crystal's error per GPa can be many times that."}, "notes": ["The remaining notes are on the crystal's structure and ground state.", "The gap in r²SCAN is typically 20 to 30% too narrow, by our tests."], "caution": "Some of these results are doubtful; see the notes after them.", "structure": {"cell": {"a": 14.91, "b": 5.514, "c": 9.682}, "sites": [["Ca", "8f", 0, 0.1288, 0.1615], ["Ca", "16g", 0.1814, 0.1458, 0.8645], ["Al", "8d", 0.4133, 0, 0], ["N", "8f", 0, 0.2034, 0.4074], ["N", "16g", 0.1567, 0.205, 0.6166]], "relaxed_in": "r²SCAN", "starting_structure": "a calculated one from the Alexandria database"}, "values": {"gap_slope_with_pressure_meV_per_GPa": 7.2, "gap_slope_with_log_volume_eV": -0.77, "least_direct_gap_slope_with_log_volume_eV": -0.78, "hydrostatic_bulk_modulus_GPa": 108}, "ground_state": {"method": "r²SCAN", "program": "dft", "energy_above_hull_meV_per_atom": 54, "band_gap_eV": 2.49, "magnetic_order": "none"}, "notes_on_the_results": {"notes": ["With 2% less and more volume (steps of 0.02 in ln V), and the shape and atoms relaxed, the pressure changes by +2.24 and −2.06 GPa, which is a bulk modulus of 108 GPa. Each 1% of volume changes a by 0.37%, b by 0.36% and c by 0.27%.", "The r²SCAN gap changes by +15 meV when squeezed and by −16 meV when stretched, so dE/d ln V is −0.77 eV and dE/dP is 7.2 meV per GPa.", "The least direct gap changes by +15 meV when squeezed and by −16 meV when stretched, so its dE/d ln V is −0.78 eV and its dE/dP is 7.2 meV per GPa.", "A slope of under 1 eV in the volume is within the method's error, so even its sign is unsure.", "The remaining notes are on the crystal's structure and ground state.", "The crystal lies 54 meV per atom above another structure of this formula, one from the Materials Project in space group P2_1/c."]}, "run_times": {"this_property": ["r²SCAN relaxation in a fixed cell, 6 runs (28 atoms, 120 k-points): from 19 s (2 steps) to 44 s (4 steps) on 16 vCPUs (Intel Xeon), summing to 2.8 min.", "r²SCAN single point with band energies, 3 runs (28 atoms, 24 k-points, bands at 18 k-points): 13 to 16 s each on 16 vCPUs (Intel Xeon), summing to 44 s.", "Together these used 56 vCPU-minutes."]}}